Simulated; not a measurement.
{"formula": "CsK2F3", "space_group": "P-3m1", "property": "relaxed structure and formation energy", "method": {"name": "r²SCAN", "program": "dft", "known_error": "On oxides and halides in our tests, it missed measured formation enthalpies by 0.07 eV per atom and volumes by 1% on average. Its competing phases and elements may have used any of our builds. Put on one zero, their energies agreed within 0.13 meV per atom in nine of ten, but about one magnetic run in fifty ended in another state."}, "notes": ["A learned potential took the relaxation's first steps, and DFT finished it. No distortion of lower symmetry was looked for, except any that an order of spins or orbitals brings, so the crystal may be unstable against one.", "The hull is built from a list of measured and predicted phases of these elements, in the same method. Most of those were relaxed by a learned potential and then loosely by DFT, which in a few left the potential's cell as it was.", "A label such as F1 counts that element's sites, in the structure's order.", "The formation energy is relative to bcc Cs, bcc K and F₂ molecules.", "Our list of phases has no other structure of this formula, so none was compared.", "The gap of a halide in r²SCAN is typically 25 to 35% too narrow, by our tests."], "structure": {"cell": {"a": 3.918, "c": 9.649}, "sites": [["Cs", "1a", 0, 0, 0], ["K", "2d", "1/3", "2/3", 0.3477], ["F", "1b", 0, 0, 0.5], ["F", "2d", "1/3", "2/3", 0.8048]], "relaxed_in": "r²SCAN", "before_relaxation": {"source": "a calculated one from the Open Quantum Materials Database", "space_group": "P-3m1", "cell": {"a": 3.804, "c": 9.341}, "sites": [["Cs", "1a", 0, 0, 0], ["K", "2d", "1/3", "2/3", 0.3498], ["F", "1b", 0, 0, 0.5], ["F", "2d", "1/3", "2/3", 0.8028]]}}, "values": {"formation_energy_eV_per_atom": -2.885, "energy_above_hull_meV_per_atom": 20, "cohesive_energy_eV_per_atom": 3.72, "band_gap_eV": 6.66, "gap_is_direct": false, "least_direct_gap_eV": 6.67, "density_g_per_cm3": 3.47, "volume_Å3_per_atom": 21.37, "magnetic_order": "none", "dimensions_of_bonding": 3, "is_polar": false, "nearest_neighbours_Å": {"K–F": 2.7, "Cs–F": 2.94}, "neighbours": {"Cs": "6 F at 2.94 Å [CsF₆ octahedron, angles 83 to 97°]", "K": "6 F at 2.70 Å [KF₆ octahedron, angles 87 to 93°]", "F1": "6 K at 2.70 Å", "F2": "3 K at 2.70 Å and 3 Cs at 2.94 Å"}, "shortest_distances_of_other_pairs_Å": {"K–K": 3.71, "Cs–Cs": 3.92}, "lowest_mixture_of_other_formulas": [{"formula": "KF", "space_group": "Fm-3m", "share_of_atoms": 0.667, "formation_energy_eV_per_atom": -2.929, "structure_is_from": "the Materials Project"}, {"formula": "CsF", "space_group": "Fm-3m", "share_of_atoms": 0.333, "formation_energy_eV_per_atom": -2.856, "structure_is_from": "the Materials Project"}], "energy_above_that_mixture_meV_per_atom": 20}, "notes_on_the_results": {"notes": ["The relaxed crystal is itself among the listed phases, one from OQMD.", "No moments survive from a start with parallel spins.", "The band gap is indirect, from M to Γ. The least direct gap lies at Γ."]}, "run_times": {"relaxation_and_ground_state": ["The learned potential PET-MAD, first guess at the structure, which DFT may not use (6 atoms): 10 s on 4 vCPUs (Intel Xeon).", "r²SCAN single point, 2 runs (6 atoms): 6 s (72 k-points, spin-polarised) and 8 s (400 k-points) on 4 vCPUs (Intel Xeon).", "r²SCAN relaxation (6 atoms, 72 k-points, 2 steps): 6 s on 4 vCPUs (Intel Xeon).", "r²SCAN single point with band energies, 2 runs (6 atoms, 72 k-points): 5 s (bands at 9 k-points) and 9 s (bands at 77 k-points) on 4 vCPUs (Intel Xeon).", "Together these used 2.9 vCPU-minutes."]}}